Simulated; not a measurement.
{"formula": "Co4GeN", "space_group": "C2/c", "property": "altermagnetism and spin splitting", "method": {"name": "r²SCAN", "program": "dft", "known_error": "Its classing of a given order agreed with a second analysis for all 137 antiferromagnets in our tests, so it is as sure as the calculated order and structure."}, "notes": ["The remaining notes are on the crystal's structure and ground state.", "r²SCAN can give a metal moments that are too large, or that the real one lacks, and can choose the wrong order.", "r²SCAN puts the magnetic metals Cr, Fe and Co too low in energy beside many of their compounds, so this crystal's energy above the hull may be too high."], "values": {"is_altermagnet": false, "largest_spin_moment_within_a_sphere_μB": 1.23, "best_other_order_less_best_altermagnet_meV_per_magnetic_atom": -72}, "structure": {"cell": {"a": 11.422, "b": 4.542, "c": 5.108, "beta": 107.6}, "sites": [["Co", "8f", 0.094, 0.0943, 0.9385], ["Co", "8f", 0.1891, 0.4364, 0.6618], ["Ge", "4e", 0, 0.3646, 0.25], ["N", "4c", 0.25, 0.25, 0]], "relaxed_in": "r²SCAN", "starting_structure": "a calculated one from the Alexandria database"}, "ground_state": {"method": "r²SCAN", "program": "dft", "energy_above_hull_meV_per_atom": 173, "magnetic_order": "antiferromagnetic"}, "notes_on_the_results": {"notes": ["In the calculated order, spins are parallel out to 2.51 Å, and opposed in all of the Co1–Co2 pairs at 2.55 Å and in all of the Co1–Co1 pairs at 2.56 Å. An element's sites are numbered as they come in the structure. The real crystal's pattern can be another.", "It isn't an altermagnet, since an inversion takes one spin's atoms to the other's, which makes the two spins' bands the same at every k-point. Of the orders that were searched, the best altermagnet lies 72 meV per Co higher. That compares the best order of each sort on the structure and k-points of the search's rougher runs, and so leaves out what each gains by relaxing."]}}